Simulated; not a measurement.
{"material": "P4/mmm NbRu(110) on P6₃/mmc Ti₂AlC(0001)", "family": "joints between two conductors", "design": {"substrate": "Ti2AlC", "film": "NbRu", "fit": 1}, "method": "One abrupt interface between two stoichiometric slabs in vacuum, at 0 K, with the film strained to the substrate. Indices are on the axes of each space group's standard setting. Each crystal was relaxed beforehand in r²SCAN+rVV10 in VASP. The learned potential PET-MAD ranked its faces and endings, and with D3 chose the arrangement, and but for magnetic metals and some other magnets set the film's thinning and inner displacements and each slab's far face, which DFT holds as they are. r²SCAN+rVV10 in our DFT code (PAW, 480 eV, dipole correction) relaxed up to 6 Å on each side of the interface, and the same atoms of each slab alone, for up to three pairs of endings. The values are those of the pair with the highest work of separation less the cost of its two cuts, which is the potential's less what the bare slabs gain in DFT.", "check_against_measurements": {"summary": "The works were compared with published values for 30 pairs. The 6 pairs of solid elements, whose values rest on estimated surface energies, were 0.27 J/m² off (root mean square), but the 24 of a metal on a carbide, nitride or boride, mostly measured as liquid drops and then raised by 28% (the median by which the solid metals' calculated surface energies exceed their liquids' measured surface tensions), were 1.3 J/m² too high on average, and their differences hardly beat predicting none (1.15 against 1.26 J/m²). The work functions of 41 faces, nearly all of elements, were 0.31 eV off, and 0.11 eV too low on average. Works between other compounds, and the distance, are unchecked. About a fifth of the library was added after this comparison: most of its magnets, ordered alloys and semimetals, every crystal of over 24 atoms, and those with Pr, Nd or a noble gas.", "properties": {"work of separation": {"bar": "missed, with an error in a change of 1.18 J/m², against a bar of 0.45 and 1.44 for predicting no change", "least_change_taken_as_resolved": "1.45 J/m²"}, "contact potential": {"bar": "missed, with an error in a change of 0.41 eV, against a bar of 0.30 and 0.82 for predicting no change", "least_change_taken_as_resolved": "0.45 eV"}}}, "warnings": ["Nothing tests how far the two crystals would react in time, or whether this interface could be grown. Other faces, endings or oxygen contents can give very different values."], "substrate": {"formula": "Ti2AlC", "space_group": "P6_3/mmc", "lattice_lengths_A": [3.052, 3.052, 13.682], "face": "(0001)", "cells_in_the_ending": 1, "outer_planes_before_relaxing": "Ti, C at 1.1 Å, Ti at 2.3 Å", "on_the_relaxed_bare_face": "each element's outermost atom lies at a depth of 0.0 Å for Ti, 1.1 Å for C and 4.6 Å for Al", "bare_work_function_eV": 4.82}, "film": {"formula": "NbRu", "space_group": "P4/mmm", "lattice_lengths_A": [3.039, 3.039, 3.399], "face": "(110)", "cells_in_the_ending": 1, "outer_planes_before_relaxing": "NbRu, NbRu at 2.1 Å", "on_the_relaxed_bare_face": "each element's outermost atom lies at a depth of 0.0 Å for Nb and 0.3 Å for Ru", "note": "The lattice lengths are the unstrained crystal's, and the bare levels the strained film's.", "bare_work_function_eV": 4.54}, "fit": "5 cells of NbRu(110) on 9 of Ti₂AlC(0001), with [1-1-2] along [5-4-10], in 72.6 Å² and 132 atoms; the film is strained by +0.4% and −1.0% in the plane and +0.6% along its normal", "values": {"work_of_separation_J_per_m2": 5.02, "shortest_distance_across_A": 2.72, "contact_potential_eV": -0.28}, "standard_errors": {}, "definitions": {"work_of_separation_J_per_m2": "The energy to part the interface into two relaxed slabs, with the film still strained.", "shortest_distance_across_A": "The shortest distance between an atom of the substrate and one of the film.", "contact_potential_eV": "The film's work function less the substrate's, on the bare faces that join."}, "search": ["the learned potential PET-MAD, with D3's dispersion, relaxed 32 placings of 2 pairs of endings, and has a work of separation of 5.44 J/m² for this one", "Ti₂AlC ends, before relaxing and in one cell of its face, in Ti, C at 1.1 Å, Ti at 2.3 Å", "NbRu ends, before relaxing and in one cell of its face, in NbRu, NbRu at 2.1 Å"], "other_endings": ["in the same DFT with Ti₂AlC ending in Al, Ti at 2.3 Å, which ranks 0.91 J/m² behind: contact potential +0.26 eV and work of separation 4.14 J/m², with a bare work function of 4.28 eV for Ti₂AlC and Ru–Al nearest across (its joined cell's furthest atom, of Al, moved 0.61 Å)"], "bonding": "shortest distance across 2.72 Å (Ru–Ti, the film's atom first); contacts within 1.17 times their covalent radii and 0.7 Å of both atoms' shortest: Ru–Ti 20.7 per nm² at 2.72–3.43 Å, Nb–Ti 19.3 per nm² at 2.73–3.42 Å", "structure": {"cell_A": [[-1.526, 7.929, 0.0], [-9.156, 0.0, 0.0], [0.0, 0.0, 38.4]], "symbols": "Al Ti C Ti Al Ti C Ti Al Ti C Ti Al Ti C Ti Al Ti C Ti Al Ti C Ti Al Ti C Ti Al Ti C Ti Al Ti C Ti Al Ti C Ti Al Ti C Ti Al Ti C Ti Al Ti C Ti Al Ti C Ti Al Ti C Ti Al Ti C Ti Al Ti C Ti Al Ti C Ti Nb Ru Nb Ru Nb Ru Nb Ru Nb Ru Nb Ru Nb Ru Nb Ru Nb Ru Nb Ru Nb Ru Nb Ru Nb Ru Nb Ru Nb Ru Nb Ru Nb Ru Nb Ru Nb Ru Nb Ru Nb Ru Nb Ru Nb Ru Nb Ru Nb Ru Nb Ru Nb Ru Nb Ru Nb Ru Nb Ru", "substrate_atoms": 72, "positions_from_the_learned_potential_A": [[-6.1, 1.76, 6.88], [-4.58, 0.88, 9.12], [-7.63, 7.93, 10.28], [-6.1, 1.76, 11.43], [-4.58, 0.88, 13.68], [-6.1, 1.76, 15.94], [-7.62, 7.89, 17.05], [-4.57, 0.83, 18.2], [-7.62, 4.4, 6.88], [-6.1, 3.52, 9.12], [-7.63, 2.64, 10.28], [-7.63, 4.4, 11.43], [-6.1, 3.52, 13.68], [-7.63, 4.38, 15.95], [-7.63, 2.64, 17.1], [-6.08, 3.48, 18.31], [-9.15, 7.05, 6.88], [-7.63, 6.17, 9.12], [-9.15, 5.29, 10.28], [-9.15, 7.05, 11.43], [-7.63, 6.17, 13.68], [-9.16, 7.04, 15.92], [-9.17, 5.29, 17.07], [-7.63, 6.1, 18.2], [-3.05, 1.76, 6.88], [-1.52, 0.88, 9.12], [-4.58, 7.93, 10.28], [-3.05, 1.76, 11.43], [-1.53, 0.88, 13.68], [-3.06, 1.76, 15.93], [-4.57, 7.91, 17.05], [-1.57, 0.92, 18.24], [-4.57, 4.4, 6.88], [-3.05, 3.52, 9.12], [-4.58, 2.64, 10.28], [-4.58, 4.4, 11.43], [-3.05, 3.52, 13.68], [-4.58, 4.39, 15.94], [-4.58, 2.63, 17.08], [-3.05, 3.56, 18.22], [-6.1, 7.05, 6.88], [-4.58, 6.17, 9.12], [-6.1, 5.29, 10.28], [-6.1, 7.05, 11.43], [-4.58, 6.17, 13.68], [-6.09, 7.02, 15.92], [-6.09, 5.25, 17.08], [-4.56, 6.15, 18.27], [-9.15, 1.76, 6.88], [-7.63, 0.88, 9.12], [-10.68, 7.93, 10.28], [-9.15, 1.76, 11.43], [-7.63, 0.88, 13.68], [-9.15, 1.77, 15.94], [-9.15, 0.04, 17.06], [-7.54, 0.87, 18.21], [-1.52, 4.4, 6.88], [-9.15, 3.52, 9.12], [-1.52, 2.64, 10.28], [-1.52, 4.4, 11.43], [-9.16, 3.52, 13.68], [-1.54, 4.42, 15.93], [-1.54, 2.66, 17.05], [-9.22, 3.54, 18.25], [-3.05, 7.05, 6.88], [-1.52, 6.17, 9.12], [-3.05, 5.29, 10.28], [-3.05, 7.05, 11.43], [-1.53, 6.17, 13.68], [-3.05, 7.06, 15.93], [-3.05, 5.31, 17.07], [-1.52, 6.25, 18.21], [-8.43, 7.74, 31.52], [-1.86, 6.93, 31.33], [-6.45, 6.94, 29.34], [-9.04, 6.14, 29.27], [-8.43, 7.73, 27.12], [-7.06, 5.34, 27.12], [-6.39, 6.96, 24.96], [-8.93, 6.37, 24.93], [-8.4, 7.82, 22.72], [-6.89, 5.64, 22.77], [-6.39, 7.04, 20.54], [-8.92, 6.42, 20.59], [-1.72, 1.39, 31.52], [-4.3, 0.59, 31.33], [-8.89, 0.59, 29.34], [-3.85, 7.72, 29.27], [-1.72, 1.38, 27.12], [-1.87, 6.93, 27.12], [-8.91, 0.58, 25.01], [-3.85, 7.67, 24.94], [-1.8, 1.29, 22.76], [-1.79, 7.08, 22.79], [-8.92, 0.55, 20.53], [-3.82, 7.56, 20.58], [-5.68, 2.98, 31.52], [-8.27, 2.17, 31.33], [-3.7, 2.18, 29.34], [-6.29, 1.38, 29.27], [-5.69, 2.97, 27.12], [-4.31, 0.59, 27.12], [-3.87, 2.21, 24.97], [-6.35, 1.33, 24.94], [-5.96, 3.12, 22.82], [-4.31, 0.6, 22.75], [-3.82, 2.18, 20.54], [-6.35, 1.59, 20.62], [-9.65, 4.56, 31.52], [-3.08, 3.76, 31.33], [-7.67, 3.77, 29.34], [-1.1, 2.97, 29.27], [-9.65, 4.56, 27.12], [-8.28, 2.17, 27.12], [-7.84, 3.85, 24.89], [-1.27, 2.71, 24.94], [-9.6, 4.53, 22.78], [-8.41, 1.99, 22.82], [-7.89, 3.95, 20.7], [-1.24, 2.62, 20.64], [-4.46, 6.15, 31.52], [-7.05, 5.35, 31.33], [-2.48, 5.35, 29.34], [-5.07, 4.55, 29.27], [-4.47, 6.14, 27.12], [-3.09, 3.76, 27.12], [-2.22, 5.23, 24.86], [-4.98, 4.72, 24.95], [-4.23, 6.03, 22.73], [-3.25, 3.51, 22.76], [-2.14, 5.07, 20.67], [-5.05, 4.61, 20.59]], "relaxed_positions_A": [[-6.1, 1.76, 6.88], [-4.58, 0.88, 9.12], [-7.63, 7.93, 10.28], [-6.1, 1.76, 11.43], [-4.58, 0.88, 13.68], [-6.09, 1.77, 15.96], [-7.61, 7.9, 17.06], [-4.56, 0.83, 18.25], [-7.62, 4.4, 6.88], [-6.1, 3.52, 9.12], [-7.63, 2.64, 10.28], [-7.63, 4.4, 11.43], [-6.1, 3.52, 13.68], [-7.62, 4.38, 15.96], [-7.63, 2.65, 17.12], [-6.08, 3.49, 18.33], [-9.15, 7.05, 6.88], [-7.63, 6.17, 9.12], [-9.15, 5.29, 10.28], [-9.15, 7.05, 11.43], [-7.63, 6.17, 13.68], [-9.15, 7.05, 15.94], [-9.16, 5.29, 17.08], [-7.61, 6.1, 18.24], [-3.05, 1.76, 6.88], [-1.52, 0.88, 9.12], [-4.58, 7.93, 10.28], [-3.05, 1.76, 11.43], [-1.53, 0.88, 13.68], [-3.05, 1.77, 15.94], [-4.57, 7.92, 17.07], [-1.57, 0.93, 18.27], [-4.57, 4.4, 6.88], [-3.05, 3.52, 9.12], [-4.58, 2.64, 10.28], [-4.58, 4.4, 11.43], [-3.05, 3.52, 13.68], [-4.57, 4.4, 15.96], [-4.58, 2.63, 17.09], [-3.04, 3.56, 18.27], [-6.1, 7.05, 6.88], [-4.58, 6.17, 9.12], [-6.1, 5.29, 10.28], [-6.1, 7.05, 11.43], [-4.58, 6.17, 13.68], [-6.08, 7.02, 15.94], [-6.08, 5.26, 17.09], [-4.55, 6.15, 18.32], [-9.15, 1.76, 6.88], [-7.63, 0.88, 9.12], [-10.68, 7.93, 10.28], [-9.15, 1.76, 11.43], [-7.63, 0.88, 13.68], [-9.15, 1.78, 15.96], [-9.15, 0.03, 17.1], [-7.54, 0.87, 18.24], [-1.52, 4.4, 6.88], [-9.15, 3.52, 9.12], [-1.52, 2.64, 10.28], [-1.52, 4.4, 11.43], [-9.16, 3.52, 13.68], [-1.53, 4.42, 15.94], [-1.53, 2.66, 17.07], [-9.2, 3.54, 18.3], [-3.05, 7.05, 6.88], [-1.52, 6.17, 9.12], [-3.05, 5.29, 10.28], [-3.05, 7.05, 11.43], [-1.53, 6.17, 13.68], [-3.04, 7.06, 15.96], [-3.05, 5.31, 17.09], [-1.51, 6.23, 18.26], [-8.45, 7.73, 31.54], [-1.88, 6.93, 31.35], [-6.47, 6.93, 29.36], [-9.06, 6.13, 29.3], [-8.45, 7.72, 27.14], [-7.08, 5.34, 27.14], [-6.4, 6.94, 24.96], [-8.97, 6.34, 24.98], [-8.44, 7.74, 22.75], [-6.94, 5.62, 22.81], [-6.39, 7.0, 20.59], [-8.96, 6.45, 20.57], [-1.73, 1.39, 31.54], [-4.32, 0.58, 31.35], [-8.91, 0.59, 29.36], [-3.87, 7.72, 29.3], [-1.74, 1.38, 27.14], [-1.89, 6.92, 27.14], [-8.93, 0.58, 25.02], [-3.87, 7.69, 24.98], [-1.82, 1.33, 22.8], [-1.83, 7.07, 22.82], [-8.94, 0.57, 20.57], [-3.86, 7.61, 20.6], [-5.7, 2.97, 31.54], [-8.28, 2.17, 31.35], [-3.72, 2.18, 29.36], [-6.31, 1.38, 29.3], [-5.71, 2.96, 27.14], [-4.33, 0.58, 27.14], [-3.93, 2.23, 24.98], [-6.38, 1.24, 24.97], [-5.98, 3.07, 22.88], [-4.35, 0.57, 22.8], [-3.86, 2.19, 20.6], [-6.35, 1.54, 20.63], [-9.67, 4.56, 31.54], [-3.1, 3.75, 31.35], [-7.69, 3.76, 29.36], [-1.12, 2.96, 29.3], [-9.67, 4.55, 27.14], [-8.3, 2.17, 27.14], [-7.8, 3.83, 24.86], [-1.28, 2.7, 24.98], [-9.61, 4.51, 22.82], [-8.41, 1.96, 22.84], [-7.87, 3.9, 20.77], [-1.25, 2.63, 20.64], [-4.48, 6.14, 31.54], [-7.06, 5.34, 31.35], [-2.5, 5.35, 29.36], [-5.09, 4.55, 29.3], [-4.48, 6.14, 27.14], [-3.11, 3.75, 27.14], [-2.26, 5.22, 24.83], [-4.99, 4.74, 24.98], [-4.25, 6.03, 22.75], [-3.25, 3.52, 22.79], [-2.2, 5.1, 20.73], [-5.1, 4.61, 20.62]], "largest_force_eV_per_A": 0.068}, "run_times": ["structure search with the learned potential PET-MAD and D3 (132 atoms): 285 s on 16 vCPUs (AMD EPYC).", "r²SCAN+rVV10 relaxation of a slab in our DFT code, 5 runs (60 to 132 atoms): 49 to 300 s each on 16 vCPUs (AMD EPYC, Intel Xeon).", "r²SCAN+rVV10 single point of a slab in our DFT code, 5 runs (60 to 132 atoms): 95 to 522 s each on 16 vCPUs (Intel Xeon)."]}